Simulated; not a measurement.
{"formula": "LaY15Sc4", "space_group": "P4/mmm", "property": "Bader charges", "method": {"name": "r²SCAN, with Bader's analysis of the density", "program": "our DFT code", "known_error": "In our tests on over 100 crystals, our DFT code's and VASP's mean charges of an element differed by 0.01 e in the median, and by about 0.3 e at most, in perchlorates, where our DFT code's match a calculation with all the electrons."}, "notes": ["Sites are numbered by element in the order of the structure's list, and are given only where an element's atoms differ by 0.05 e or more.", "A Bader charge is not an oxidation state: in a salt it's usually smaller, and in an alloy it also counts how the atoms share the space.", "Our own script averages the atoms' charges, and gives any maximum of the density on a bond between two like atoms of a non-metal or metalloid to those atoms.", "Electrons between the atoms, as in an electride, count as an atom's unless the density has a maximum there.", "The remaining notes are on the crystal's structure and ground state.", "r²SCAN can give a metal moments that are too large, or that the real one lacks, and can choose the wrong order."], "structure": {"cell": {"a": 5.007, "c": 25.574}, "sites": [["La", "1a", 0, 0, 0], ["Y", "1c", 0.5, 0.5, 0], ["Y", "2e", 0, 0.5, 0.5], ["Y", "2h", 0.5, 0.5, 0.2049], ["Y", "2h", 0.5, 0.5, 0.4006], ["Y", "4i", 0, 0.5, 0.1052], ["Y", "4i", 0, 0.5, 0.3015], ["Sc", "2g", 0, 0, 0.2007], ["Sc", "2g", 0, 0, 0.4015]], "relaxed_in": "r²SCAN", "starting_structure": "a calculated one from the Alexandria database"}, "values": {"mean_charges_e": {"La": -0.15, "Y": 0.21, "Sc": -0.62}, "charges_of_unlike_sites_e": {"Y1": -0.17, "Y2": 0.33, "Y3": -0.05, "Y4": 0.29, "Y5": 0.26, "Y6": 0.29, "Sc1": -0.54, "Sc2": -0.7}, "mean_basin_volumes_Å3": {"La": 37.4, "Y": 30.6, "Sc": 34.7}, "electrons_outside_the_atoms_per_formula_unit": 0.55}, "ground_state": {"method": "r²SCAN", "program": "our DFT code", "energy_above_hull_meV_per_atom": 70, "magnetic_order": "antiferromagnetic"}, "notes_on_the_results": {"notes": ["The density has maxima away from the nuclei, whose 0.55 electrons per formula unit belong to no atom."]}, "run_times": {"this_property": ["Our DFT code, r²SCAN single point with Bader charges, with its SCF unconverged (40 atoms, 243 k-points, spin-polarised): 49 min on 16 vCPUs (Intel Xeon).", "Our DFT code, r²SCAN single point with Bader charges (40 atoms, 243 k-points, spin-polarised): 29 min on 32 vCPUs (Intel Xeon).", "Together these used 29 vCPU-hours."]}}